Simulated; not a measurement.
{"formula": "LaPd6As4", "space_group": "P-6m2", "property": "Bader charges", "method": {"name": "r²SCAN, with Bader's analysis of the density", "program": "our DFT code", "known_error": "In our tests on over 100 crystals, our DFT code's and VASP's mean charges of an element differed by 0.01 e in the median, and by about 0.3 e at most, in perchlorates, where our DFT code's match a calculation with all the electrons."}, "notes": ["Sites are numbered by element in the order of the structure's list, and are given only where an element's atoms differ by 0.05 e or more.", "A Bader charge is not an oxidation state: in a salt it's usually smaller, and in an alloy it also counts how the atoms share the space.", "Our own script averages the atoms' charges, and gives any maximum of the density on a bond between two like atoms of a non-metal or metalloid to those atoms.", "Electrons between the atoms, as in an electride, count as an atom's unless the density has a maximum there."], "structure": {"cell": {"a": 7.333, "c": 4.095}, "sites": [["La", "1a", 0, 0, 0], ["Pd", "3j", 0.5367, 0.4633, 0], ["Pd", "3k", 0.1998, 0.8002, 0.5], ["As", "1c", "1/3", "2/3", 0], ["As", "3k", 0.8103, 0.1897, 0.5]], "relaxed_in": "r²SCAN", "starting_structure": "a calculated one from the Alexandria database"}, "values": {"mean_charges_e": {"La": 1.61, "Pd": -0.16, "As": -0.17}, "charges_of_unlike_sites_e": {"Pd1": -0.06, "Pd2": -0.25, "As1": -0.05, "As2": -0.21}, "mean_basin_volumes_Å3": {"La": 20.8, "Pd": 16.9, "As": 17.1}}, "ground_state": {"method": "r²SCAN", "program": "our DFT code", "energy_above_hull_meV_per_atom": 58, "magnetic_order": "none"}, "run_times": {"this_property": ["Our DFT code, r²SCAN single point with Bader charges (11 atoms, 588 k-points): 48 s on 4 vCPUs (AMD EPYC)."]}}